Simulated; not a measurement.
{"formula": "LiTlPbCl4", "space_group": "P2_1/m", "property": "electric field gradients and quadrupole couplings", "method": {"name": "r²SCAN+rVV10", "program": "dft", "known_error": "In our tests on 74 crystals, 83 quadrupole couplings of various elements lay typically 10% from the measured ones, and within 25% four times in five, though small ones can be far off."}, "notes": ["The gradients are for atoms at rest. Vzz is the tensor's principal value of largest size. A coupling is the size of eQVzz/h, for the isotope's tabulated quadrupole moment Q (Stone, IAEA, INDC(NDS)-0833, 2021). A site's number counts its element's sites in the structure's order.", "Spin–orbit coupling is left out, which can move the gradients at and beside Tl and Pb. In our tests it moved some heavy elements' by next to nothing, and Bi's in Bi₂Se₃ by over half.", "We haven't compared a gradient at Tl and Pb with measurement, so the known error doesn't cover it.", "The remaining notes are on the crystal's structure and ground state.", "Without spin–orbit coupling, the gap in r²SCAN+rVV10 of a halide of Tl or Pb is typically about 10% too narrow.", "With spin–orbit coupling a gap in r²SCAN+rVV10 is usually too narrow, so it needn't be nearer the real one than the gap without."], "caution": "Some of these results are doubtful; see the notes after them.", "values": {"sites": {"Li": {"Vzz_1e21_V_per_m2": -0.032, "asymmetry": 0.06, "isotope": "7Li", "quadrupole_coupling_size_MHz": 0.031, "highest_NQR_line_MHz": 0.016}, "Tl": {"Vzz_1e21_V_per_m2": -6.73, "asymmetry": 0.39}, "Pb": {"Vzz_1e21_V_per_m2": 14.0, "asymmetry": 0.46}, "Cl1": {"Vzz_1e21_V_per_m2": -2.53, "asymmetry": 0.84, "Vzz_axis": "along b", "isotope": "35Cl", "quadrupole_coupling_size_MHz": 4.99, "highest_NQR_line_MHz": 2.77}, "Cl2": {"Vzz_1e21_V_per_m2": -1.82, "asymmetry": 0.92, "Vzz_axis": "along b", "isotope": "35Cl", "quadrupole_coupling_size_MHz": 3.6, "highest_NQR_line_MHz": 2.04}, "Cl3": {"Vzz_1e21_V_per_m2": -5.1, "asymmetry": 0.15, "Vzz_axis": "towards a neighbouring Li", "isotope": "35Cl", "quadrupole_coupling_size_MHz": 10.1, "highest_NQR_line_MHz": 5.06}}}, "structure": {"cell": {"a": 6.681, "b": 6.752, "c": 8.618, "beta": 109.24}, "sites": [["Li", "2e", 0.2182, 0.25, 0.3044], ["Tl", "2e", 0.735, 0.25, 0.9349], ["Pb", "2e", 0.7715, 0.25, 0.4433], ["Cl", "2e", 0.4209, 0.25, 0.1364], ["Cl", "2e", 0.4249, 0.25, 0.5781], ["Cl", "4f", 0.0189, 0.0055, 0.7295]], "relaxed_in": "r²SCAN+rVV10", "starting_structure": "a calculated one from the Alexandria database"}, "ground_state": {"method": "r²SCAN+rVV10", "program": "dft", "energy_above_hull_meV_per_atom": 51, "magnetic_order": "none"}, "notes_on_the_results": {"notes": ["By Löwdin's projections, Cl1's p orbital along the axis of Vzz holds 1.88 electrons, and the two across it 1.83 each on average; Cl2's p orbital along the axis of Vzz holds 1.89 electrons, and the two across it 1.84 each on average; Cl3's p orbital along the axis of Vzz holds 1.92 electrons, and the two across it 1.80 each on average. These counts move charge from anions to cations, so they compare only between sites with like neighbours, and to about 0.03 electron. In our tests an imbalance of under 0.2 electron followed the gradient poorly.", "Where the asymmetry is near 1, Vzz's sign and axis say little."]}, "run_times": {"this_property": ["r²SCAN+rVV10 single point with electric field gradients (14 atoms, 120 k-points): 11 s on 16 vCPUs (Intel Xeon).", "r²SCAN+rVV10 single point (14 atoms, 120 k-points): 18 s on 16 vCPUs (Intel Xeon).", "Together these used 7.7 vCPU-minutes."]}}